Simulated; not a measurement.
{"formula": "CoBr2", "space_group": "P-3m1", "property": "the electronic and static permittivities, Born charges and optical vibrations at Γ", "method": {"name": "the dielectric response, starting from the crystal as relaxed in PBE+U (U = 3.32 eV on Co)", "program": "our DFT code", "run_in": "PBE+U", "as_run": ["Our DFT code calculated the response to a field and the vibrations at Γ by perturbation theory in PBE+U, for the relaxed crystal, in its magnetic order and averaged over that order's domains. The k-mesh may be coarse for the vibrations. It wasn't refined further, since a small error in their forces would change the static permittivity by under 4%."], "by_quantity": ["birefringence: PBE+U, of the electrons alone, at long wavelengths; in size", "refractive index: PBE+U, of the electrons alone, at long wavelengths"], "in_general": "Perturbation theory gives the electronic permittivity and, except in most magnets, the Born charges. Where it can't take the ground state's functional, another stands in. Harmonic vibrations give the ions' part. Against measurements, r²SCAN's electronic permittivity was typically 5% off (HSE06's 2%), at worst 31% high or 66% low, and the top frequency 3%. Across 120 crystals, r²SCAN's static permittivity was typically 4% off below 20, and 21% above. Our DFT code gives the electrons' response and force constants. A repeat uses VASP. Our own scripts take slopes where runs give only forces or Berry phases, impose symmetry and sum rules, find the modes, and apply Gonze and Lee's formulas."}, "values": {"electronic_permittivity": 3.8, "static_permittivity": 6.0, "refractive_index": 1.95, "birefringence": 0.438, "lowest_optical_vibration_at_Γ_in_cm⁻¹": 89, "highest_vibration_at_Γ_without_the_longitudinal_shift_in_cm⁻¹": 194, "highest_vibration_at_Γ_with_the_longitudinal_shift_in_cm⁻¹": 206}, "structure": {"cell": {"a": 3.804, "c": 7.127}, "sites": [["Co", "1a", 0, 0, 0], ["Br", "2d", "1/3", "2/3", 0.2009]], "relaxed_in": "PBE+U (U = 3.32 eV on Co)", "starting_structure": "a calculated one from the Materials Project"}, "notes_on_the_results": {"notes": ["Our DFT code calculated the response to a field and the vibrations at Γ by perturbation theory in PBE+U, for the relaxed crystal, in its magnetic order and averaged over that order's domains. The k-mesh may be coarse for the vibrations. It wasn't refined further, since a small error in their forces would change the static permittivity by under 4%.", "Electronic permittivity ε∞, with the ions held: 4.35 in the plane of a and b and 2.71 along c, with a mean of 3.80. Well below the gap and above the vibrations, the mean gives a refractive index of 1.950, and the birefringence is 0.438, with the lower index for a field along c.", "Born charges in e, as means over directions: Co +1.95 (principal values +0.93, +2.46 and +2.46), Br −0.97 (principal values −1.23, −1.23 and −0.46).", "Static permittivity, with the ions free and the cell held: 7.46 in the plane of a and b and 3.01 along c, with a mean of 5.97. Of the 2.17 that the ions add to the mean, 2.07 comes from the vibration at 158 cm⁻¹ (kinetic energy 73% Co and 27% Br). The polar vibrations' mean frequency, weighted by what each adds and taken over inverse squares, is 159 cm⁻¹.", "Optical vibrations at Γ, without the longitudinal shift, in cm⁻¹: 89 (×2), 144, 158* (×2), 194*. Those marked * are infrared-active. The lowest one's kinetic energy is 100% Br, and the highest one's 73% Co and 27% Br. With the field that a long polar wave brings, the highest frequency in any direction is 206 cm⁻¹."]}, "run_times": {"this_calculation": ["Our DFT code, PBE+U DFPT Γ-point phonons, permittivity and Born charges with their ground state (12 atoms, 48 k-points, 4×4×4 k-mesh for the field's response in a reduced basis, spin-polarised): 6.1 min on 16 vCPUs (AMD EPYC)."]}}